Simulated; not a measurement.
{"formula": "Na2CeBr6", "space_group": "R-3", "property": "band gap under pressure", "method": {"name": "r²SCAN+rVV10, from cells of slightly less and more volume with the shape and atoms relaxed, at 0 K", "program": "dft", "known_error": "In our tests of r²SCAN on nine mostly stiff crystals without moments, the gap's dE/d ln V was on average 1.0 eV from the measured one and its dE/dP 7 meV per GPa, though a soft crystal's error per GPa can be many times that."}, "notes": ["Its molecules, chains or layers are only weakly bound to one another, so the modulus, and any slope per GPa, is rough.", "The remaining notes are on the crystal's structure and ground state.", "r²SCAN leaves the 4f electron of trivalent Ce at the Fermi level, which can make an insulator a metal. A partly filled 4f shell has several states in r²SCAN, and a calculation can end in one that is up to 0.1 eV per atom above the lowest.", "The gap of a halide in r²SCAN+rVV10 is typically 25 to 35% too narrow, by our tests."], "caution": "Some of these results are doubtful; see the notes after them.", "structure": {"cell": {"a": 7.258, "c": 18.736}, "sites": [["Na", "6c", 0, 0, 0.33], ["Ce", "3a", 0, 0, 0], ["Br", "18f", -0.007, 0.3132, 0.9155]], "relaxed_in": "r²SCAN+rVV10", "starting_structure": "a calculated one, made by putting other elements into a structure from the Materials Project or the Crystallography Open Database and relaxing it with the learned potential PET-OMat"}, "values": {"gap_slope_with_pressure_meV_per_GPa": -61.4, "gap_slope_with_log_volume_eV": 0.79, "least_direct_gap_slope_with_log_volume_eV": 0.78, "hydrostatic_bulk_modulus_GPa": 12.8}, "ground_state": {"method": "r²SCAN+rVV10", "program": "dft", "energy_above_hull_meV_per_atom": 1, "band_gap_eV": 1.51, "magnetic_order": "none"}, "notes_on_the_results": {"notes": ["With 2% less and more volume (steps of 0.02 in ln V), and the shape and atoms relaxed, the pressure changes by +0.27 and −0.24 GPa, which is a bulk modulus of 12.8 GPa. Each 1% of volume changes a by 0.26% and c by 0.48%.", "The r²SCAN+rVV10 gap changes by −16 meV when squeezed and by +15 meV when stretched, so dE/d ln V is 0.79 eV and dE/dP is −61.4 meV per GPa.", "The gap stays direct, so the least direct gap has nearly the same slope.", "A slope of under 1 eV in the volume is within the method's error, so even its sign is unsure.", "The remaining notes are on the crystal's structure and ground state.", "Its Ce comes out tetravalent, with no moment, which is doubtful in a compound without N, O, F or Cl: in our tests Ce was trivalent in all 30 such compounds that had a gap and a measured structure, though most of their formulas ask for that. So the real crystal, if it exists, may have moments on Ce, and then a narrower gap or none, whatever the method's usual error."]}, "run_times": {"this_property": ["r²SCAN+rVV10 relaxation in a fixed cell, 5 runs (9 atoms, 5×5×5 k-mesh): from 8 s (1 step) to 13 s (3 steps) on 16 vCPUs (Intel Xeon), summing to 50 s.", "r²SCAN+rVV10 single point with band energies, 3 runs (9 atoms, 50 k-points): from 14 s (bands at 15 k-points) to 14 s (bands at 14 k-points) on 4 vCPUs (Intel Xeon), summing to 42 s.", "Together these used 16 vCPU-minutes."]}}